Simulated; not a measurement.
{"formula": "EuAg2Si2", "space_group": "I4/mmm", "property": "magnetic moments under pressure", "method": {"name": "r²SCAN, from cells of slightly less and more volume with the shape and atoms relaxed, at 0 K", "program": "dft", "known_error": "In our tests of r²SCAN on three strongly magnetic metals, the net moment's fall with pressure was within 12% of the measured one in two of them, but three times too small in YFe₂, and in 29 crystals whose d ln m/d ln V was 1 or more, another meta-GGA found no magnetic order in half, and typically differed by a factor of two in the rest."}, "notes": ["The remaining notes are on the crystal's structure and ground state.", "r²SCAN puts Eu's filled 4f levels too high, which narrows the gap of a compound of divalent Eu or closes it, and its volume can be 5% too small.", "r²SCAN can choose the wrong magnetic order in a metal."], "structure": {"cell": {"a": 4.279, "c": 10.599}, "sites": [["Eu", "2a", 0, 0, 0], ["Ag", "4d", 0, 0.5, 0.25], ["Si", "4e", 0, 0, 0.3913]], "relaxed_in": "r²SCAN", "starting_structure": "a measured one from the Crystallography Open Database"}, "values": {"log_moment_slope_with_log_volume": 0.03, "hydrostatic_bulk_modulus_GPa": 84.5}, "ground_state": {"method": "r²SCAN", "program": "dft", "energy_above_hull_meV_per_atom": 0, "magnetic_order": "antiferromagnetic"}, "notes_on_the_results": {"notes": ["With 2% less and more volume (steps of 0.02 in ln V), and the shape and atoms relaxed, in the same magnetic order, the pressure changes by +1.77 and −1.61 GPa, which is a bulk modulus of 84.5 GPa. Each 1% of volume changes a by 0.38% and c by 0.24%.", "The integral of the spin density's size, which is 1.41 μB per atom, changes by −0.06% when squeezed and by +0.06% when stretched, so d ln m/d ln V is 0.03."]}, "run_times": {"this_property": ["r²SCAN relaxation in a fixed cell, 7 runs (10 atoms, 480 k-points, spin-polarised): from 29 s (2 steps) to 46 s (3 steps) on 16 vCPUs (AMD EPYC), summing to 4.3 min."]}}